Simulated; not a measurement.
{"formula": "Tl3La2NdSe6", "space_group": "C2/m", "property": "electric field gradients and quadrupole couplings", "method": {"name": "r²SCAN+rVV10", "program": "our DFT code", "known_error": "In our tests on 74 crystals, 83 quadrupole couplings of various elements lay typically 10% from the measured ones, and within 25% four times in five, though small ones can be far off."}, "notes": ["The gradients are for atoms at rest. Vzz is the tensor's principal value of largest size. A coupling is the size of eQVzz/h, for the isotope's tabulated quadrupole moment Q (Stone, IAEA, INDC(NDS)-0833, 2021). A site's number counts its element's sites in the structure's order.", "Spin–orbit coupling is left out, which can move the gradients at and beside Tl. In our tests it moved some heavy elements' by next to nothing, and Bi's in Bi₂Se₃ by over half.", "We haven't compared a gradient at Tl1 and Tl2 with measurement, so the known error doesn't cover it.", "Any hyperfine field from the 4f moments of Nd is left out.", "The remaining notes are on the crystal's structure and ground state.", "Nd is calculated as trivalent, with its 4f electrons held in the core, so their moment and levels are left out. Its PAW file is pslibrary's, regenerated with an added f projector that was set by agreement with VASP.", "The gap in r²SCAN+rVV10 is typically 20 to 30% too narrow, by our tests.", "The ground state's values with spin–orbit coupling are our DFT code's without it, plus the changes that VASP finds in r²SCAN, since our DFT code can't add it with our PAW files that hold 4f electrons in the core."], "structure": {"cell": {"a": 7.535, "b": 13.05, "c": 8.028, "beta": 108.22}, "sites": [["Tl", "2a", 0, 0, 0], ["Tl", "4g", 0, 0.333, 0], ["La", "4h", 0, 0.1666, 0.5], ["Nd", "2d", 0, 0.5, 0.5], ["Se", "4i", 0.2427, 0, 0.7153], ["Se", "8j", 0.2359, 0.3355, 0.7141]], "relaxed_in": "r²SCAN+rVV10", "starting_structure": "a calculated one from the Alexandria database"}, "values": {"sites": {"Tl1": {"Vzz_1e21_V_per_m2": -4.64, "asymmetry": 0.37}, "Tl2": {"Vzz_1e21_V_per_m2": -4.49, "asymmetry": 0.15}, "La": {"Vzz_1e21_V_per_m2": 3.3, "asymmetry": 0.06, "Vzz_axis": "at 56° to its shortest bond (to Se)", "isotope": "139La", "quadrupole_coupling_size_MHz": 16.5, "highest_NQR_line_MHz": 3.53}, "Nd": {"Vzz_1e21_V_per_m2": null}, "Se1": {"Vzz_1e21_V_per_m2": 2.43, "asymmetry": 0.41}, "Se2": {"Vzz_1e21_V_per_m2": 2.34, "asymmetry": 0.39}}}, "ground_state": {"method": "r²SCAN+rVV10", "program": "our DFT code", "energy_above_hull_meV_per_atom": 0, "magnetic_order_without_4f_moments": "none"}, "notes_on_the_results": {"notes": ["In 10²¹ V/m², Vzz comes out as +2.41 (asymmetry 0.16) at Nd. That isn't given as a value, since the 4f electrons are frozen as a round shell, which leaves out their own gradient."]}, "run_times": {"this_property": ["Our DFT code, r²SCAN+rVV10 single point with electric field gradients (12 atoms, 5×5×5 k-mesh): 14 s on 16 vCPUs (Intel Xeon)."]}}